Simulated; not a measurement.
{"formula": "Y2MnO2Se2", "space_group": "P-4m2", "property": "band gap", "method": {"name": "HSE06, without phonons or spin–orbit coupling", "program": "dft", "known_error": "In our tests on eight chalcogenides of divalent manganese, HSE06 missed the measured gap by 0.3 eV on average, and was about 1 eV too narrow in the one oxide."}, "notes": ["Whether the gap is direct is judged in the zone of the magnetic cell, which is twice as large as the crystal's primitive cell and folds its bands.", "Excitations within a partly filled d shell can absorb light far below this gap.", "The remaining notes are on the crystal's structure and ground state.", "r²SCAN can choose the wrong magnetic order, or give one to a crystal that really has none."], "caution": "The crystal's structure or ground state is in some doubt; see the notes after the results.", "values": {"band_gap_eV": 2.97, "gap_type": "indirect", "least_direct_gap_eV": 3.28}, "structure": {"cell": {"a": 3.857, "c": 8.95}, "sites": [["Y", "2g", 0, 0.5, 0.3753], ["Mn", "1a", 0, 0, 0], ["O", "1c", 0.5, 0.5, 0.5], ["O", "1d", 0, 0, 0.5], ["Se", "2g", 0, 0.5, 0.8184]], "relaxed_in": "r²SCAN", "starting_structure": "a guess, made by putting other elements into another crystal's structure, and relaxing or resizing it with learned potentials"}, "ground_state": {"method": "r²SCAN", "program": "dft", "energy_above_hull_meV_per_atom": 17, "band_gap_eV": 2.33, "magnetic_order": "antiferromagnetic"}, "notes_on_the_results": {"notes": ["The remaining notes are on the crystal's structure and ground state.", "Learned potentials relaxed some other structures of this formula and put them higher, and DFT didn't calculate them, so one may still be lower."]}, "run_times": {"this_property": ["HSE06 single point with band energies (14 atoms, 32 k-points, bands at 3 k-points, spin-polarised): 76 s on 16 vCPUs (AMD EPYC)."]}}